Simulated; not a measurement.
{"formula": "MnGeO3", "space_group": "C2/c", "property": "relaxed structure and formation energy", "method": {"name": "r²SCAN+U (U = 1.7 eV on Mn)", "program": "dft", "known_error": "On oxides and halides with a U in our tests, it missed measured formation enthalpies by 0.03 eV per atom and volumes by 1% on average. Its competing phases and elements may have used one too. Put on one zero, their energies agreed within 0.13 meV per atom in nine of ten, but about one magnetic run in fifty ended in another state."}, "notes": ["A learned potential took the relaxation's first steps, and DFT finished it. No distortion of lower symmetry was looked for, except any that an order of spins or orbitals brings, so the crystal may be unstable against one.", "The hull is built from a list of measured and predicted phases of these elements, in the same method. Most of those were relaxed by a learned potential and then loosely by DFT, which in a few left the potential's cell as it was.", "The energies of the metals with a U, and of O₂, F₂ and Cl₂, each have a shift that is fitted to measured formation enthalpies.", "A label such as Mn1 counts that element's sites, in the structure's order.", "The formation energy is relative to Mn's fitted energy, diamond Ge and O₂'s fitted energy.", "In our tests on oxides of divalent Mn or Ni, the gap in r²SCAN with a U was mostly too narrow, by up to 1.8 eV.", "r²SCAN+U can choose the wrong magnetic order, or give one to a crystal that really has none."], "values": {"formation_energy_eV_per_atom": -1.996, "energy_above_hull_meV_per_atom": 0, "band_gap_eV": 1.64, "gap_is_direct": false, "least_direct_gap_eV": 1.87, "density_g_per_cm3": 4.89, "volume_Å3_per_atom": 11.92, "magnetic_order": "antiferromagnetic", "kind_of_order_is_decided_in_this_method": true, "net_moment_μB_per_formula_unit": 0.0, "dimensions_of_bonding": 3, "is_polar": false, "nearest_neighbours_Å": {"Ge–O": 1.72, "Mn–O": 2.09}, "neighbours": {"Mn1": "6 O (2 at 2.14, 2 at 2.17 and 2 at 2.24 Å) [MnO₆ octahedron, angles 78 to 97°]", "Mn2": "6 O (2 at 2.09, 2 at 2.22 and 2 at 2.36 Å) [MnO₆ octahedron, uneven bonds, angles 79 to 101°]", "Ge": "4 O at 1.72 to 1.81 Å [GeO₄ tetrahedron, angles 106 to 118°]", "O1": "1 Ge at 1.74 Å and 3 Mn (1 at 2.17, 1 at 2.22 and 1 at 2.24 Å)", "O2": "1 Ge at 1.72 Å and 2 Mn at 2.09 and 2.14 Å", "O3": "2 Ge at 1.80 and 1.81 Å (121° apart) and 1 Mn at 2.36 Å"}, "shortest_distances_of_other_pairs_Å": {"Mn–Mn": 3.12, "Ge–Ge": 3.14, "Mn–Ge": 3.34}, "lowest_mixture_of_other_formulas": [{"formula": "Mn2Ge3O8", "space_group": "C2/m", "share_of_atoms": 0.65, "formation_energy_eV_per_atom": -1.973, "structure_is_from": "Alexandria"}, {"formula": "Mn2GeO4", "space_group": "Imma", "share_of_atoms": 0.35, "formation_energy_eV_per_atom": -2.009, "structure_is_from": "the Materials Project"}], "energy_above_that_mixture_meV_per_atom": -11}, "measured": ["Measured on MnGeO3 (orthopyroxene (enstatite type), Pbca): density 4.777 g/cm³ (X-ray lattice constants).", "Measured on MnGeO3 (orthopyroxene, Pbca): density 4.777 g/cm³ (calculated from lattice constants, X-ray diffraction).", "Measured on MnGeO3 (Pbca): volume 12.20 Å³/atom (diffraction)."], "structure": {"cell": {"a": 9.942, "b": 9.283, "c": 5.272, "beta": 101.61}, "sites": [["Mn", "4e", 0, 0.0955, 0.25], ["Mn", "4e", 0, 0.7239, 0.25], ["Ge", "8f", 0.2018, 0.4082, 0.2823], ["O", "8f", 0.1194, 0.0918, 0.6421], ["O", "8f", 0.1198, 0.2617, 0.1233], ["O", "8f", 0.1434, 0.4376, 0.5807]], "relaxed_in": "r²SCAN+U (U = 1.7 eV on Mn)", "before_relaxation": {"source": "a calculated one from the Materials Project", "space_group": "C2/c", "cell": {"a": 9.926, "b": 9.234, "c": 5.259, "beta": 101.38}, "sites": [["Mn", "4e", 0, 0.095, 0.25], ["Mn", "4e", 0, 0.7256, 0.25], ["Ge", "8f", 0.2011, 0.408, 0.2824], ["O", "8f", 0.1194, 0.091, 0.6408], ["O", "8f", 0.1189, 0.2605, 0.1214], ["O", "8f", 0.1422, 0.4359, 0.5827]]}}, "notes_on_the_results": {"notes": ["Through its 6 O, Mn1 shares edges with 5 Mn, and corners with 6 Ge. Through its 6 O, Mn2 shares edges with 3 Mn, and corners with 8 Ge. Through its 4 O, Ge shares corners with 7 Mn and 2 Ge (Ge–O–Ge 121°).", "Another structure of this formula, a measured one (COD 2000246) in space group R-3, lies 1 meV per atom above the crystal, which counts as a tie, and its volume is about 12% smaller.", "The relaxed crystal is itself among the listed phases, one from the Materials Project, and the Materials Project or the COD lists a sample in its space group.", "Occupations of the d shells' natural orbitals, out of 1 for each spin, with U = 1.7 eV on Mn: Mn1, majority 1.00 × 3, 0.99 × 2 and minority 0.09 × 2, 0.03 × 2, 0.02; Mn2, majority 1.00 × 3, 0.99, 0.98 and minority 0.10, 0.07, 0.03, 0.02 × 2.", "The band gap is indirect, from the zone-boundary point k = (1, 0, −0.5) to Γ. The least direct gap lies at Γ. Here k is in the reciprocal axes of the conventional cell."]}, "run_times": {"relaxation_and_ground_state": ["r²SCAN+U single point, 10 runs (20 atoms, spin-polarised): from 12 s to 20 s (both of those: 40 k-points, light settings) on 4 vCPUs (AMD EPYC), summing to 2.5 min.", "r²SCAN+U single point, 19 runs (spin-polarised): from 6 s (40 atoms, 20 k-points, light settings) to 27 s (20 atoms, 180 k-points) on 16 vCPUs, summing to 4.0 min.", "r²SCAN+U relaxation, 3 runs (20 atoms, spin-polarised, 5 steps): from 11 s (40 k-points) to 55 s (180 k-points) on 16 vCPUs (AMD EPYC), summing to 78 s.", "r²SCAN+U single point with band energies, 3 runs (20 atoms, 180 k-points, spin-polarised): from 28 s (bands at 15 k-points) to 44 s (bands at 97 k-points) on 16 vCPUs (AMD EPYC), summing to 1.7 min.", "Together these used 2.0 vCPU-hours."]}}